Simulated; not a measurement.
{"formula": "Bi3ScS6", "space_group": "P2_1/m", "property": "electric field gradients and quadrupole couplings", "method": {"name": "r²SCAN+rVV10", "program": "dft", "known_error": "In our tests on 74 crystals, 83 quadrupole couplings of various elements lay typically 10% from the measured ones, and within 25% four times in five, though small ones can be far off."}, "notes": ["The gradients are for atoms at rest. Vzz is the tensor's principal value of largest size. A coupling is the size of eQVzz/h, for the isotope's tabulated quadrupole moment Q (Stone, IAEA, INDC(NDS)-0833, 2021, and for Bi arXiv:2503.19488). A site's number counts its element's sites in the structure's order. The gradients are calculated with harder PAW data than usual, which can change the gradients at elements other than Bi by about a tenth.", "Spin–orbit coupling is left out, which can move the gradients at and beside Bi. In our tests it moved some heavy elements' by next to nothing, and Bi's in Bi₂Se₃ by over half.", "The remaining notes are on the crystal's structure and ground state.", "Without spin–orbit coupling, the gap in r²SCAN+rVV10 of a compound of Pb, Bi or Po can be far wider than the real one, as it is in PbTe and Bi₂Te₃.", "With spin–orbit coupling a gap in r²SCAN+rVV10 is usually too narrow, so it needn't be nearer the real one than the gap without."], "caution": "Some of these results are doubtful; see the notes after them.", "structure": {"cell": {"a": 11.272, "b": 3.857, "c": 11.419, "beta": 103.52}, "sites": [["Bi", "2e", 0.088, 0.25, 0.1649], ["Bi", "2e", 0.3464, 0.25, 0.9143], ["Bi", "2e", 0.8039, 0.25, 0.5087], ["Sc", "2e", 0.4669, 0.25, 0.3221], ["S", "2e", 0.0372, 0.25, 0.3814], ["S", "2e", 0.0751, 0.25, 0.8961], ["S", "2e", 0.4037, 0.25, 0.5437], ["S", "2e", 0.5658, 0.25, 0.8749], ["S", "2e", 0.6855, 0.25, 0.2462], ["S", "2e", 0.7151, 0.25, 0.7014]], "relaxed_in": "r²SCAN+rVV10", "starting_structure": "a calculated one from the Alexandria database"}, "values": {"sites": {"Bi1": {"Vzz_1e21_V_per_m2": -15.1, "asymmetry": 0.67, "Vzz_axis": "at 61° to its shortest bond (to S)", "isotope": "209Bi", "quadrupole_coupling_size_MHz": 154, "highest_NQR_line_MHz": 24.8}, "Bi2": {"Vzz_1e21_V_per_m2": -24.0, "asymmetry": 0.47, "Vzz_axis": "at 28° to its shortest bond (to S)", "isotope": "209Bi", "quadrupole_coupling_size_MHz": 245, "highest_NQR_line_MHz": 40.0}, "Bi3": {"Vzz_1e21_V_per_m2": -29.1, "asymmetry": 0.29, "Vzz_axis": "at 14° to its shortest bond (to S)", "isotope": "209Bi", "quadrupole_coupling_size_MHz": 297, "highest_NQR_line_MHz": 49.1}, "Sc": {"Vzz_1e21_V_per_m2": 0.87, "asymmetry": 0.8, "isotope": "45Sc", "quadrupole_coupling_size_MHz": 4.65, "highest_NQR_line_MHz": 0.927}, "S1": {"Vzz_1e21_V_per_m2": 3.03, "asymmetry": 0.22, "isotope": "33S", "quadrupole_coupling_size_MHz": 5.09, "highest_NQR_line_MHz": 2.56}, "S2": {"Vzz_1e21_V_per_m2": -9.25, "asymmetry": 0.08, "isotope": "33S", "quadrupole_coupling_size_MHz": 15.5, "highest_NQR_line_MHz": 7.77}, "S3": {"Vzz_1e21_V_per_m2": -3.23, "asymmetry": 0.75, "isotope": "33S", "quadrupole_coupling_size_MHz": 5.41, "highest_NQR_line_MHz": 2.95}, "S4": {"Vzz_1e21_V_per_m2": 6.22, "asymmetry": 0.49, "isotope": "33S", "quadrupole_coupling_size_MHz": 10.4, "highest_NQR_line_MHz": 5.42}, "S5": {"Vzz_1e21_V_per_m2": -9.09, "asymmetry": 0.06, "isotope": "33S", "quadrupole_coupling_size_MHz": 15.2, "highest_NQR_line_MHz": 7.63}, "S6": {"Vzz_1e21_V_per_m2": 5.21, "asymmetry": 0.4, "isotope": "33S", "quadrupole_coupling_size_MHz": 8.74, "highest_NQR_line_MHz": 4.49}}}, "ground_state": {"method": "r²SCAN+rVV10", "program": "dft", "energy_above_hull_meV_per_atom": 84, "magnetic_order": "none"}, "notes_on_the_results": {"notes": ["By Löwdin's projections, Bi1's p orbital along the axis of Vzz holds 0.77 electrons, and the two across it 0.72 each on average; Bi2's p orbital along the axis of Vzz holds 0.79 electrons, and the two across it 0.73 each on average; Bi3's p orbital along the axis of Vzz holds 0.78 electrons, and the two across it 0.70 each on average. These counts move charge from anions to cations, so they compare only between sites with like neighbours, and to about 0.03 electron. In our tests an imbalance of under 0.2 electron followed the gradient poorly.", "Where the asymmetry is near 1, Vzz's sign and axis say little."]}, "run_times": {"this_property": ["r²SCAN+rVV10 single point with electric field gradients (20 atoms, 90 k-points, 800 eV cutoff): 31 s on 16 vCPUs (AMD EPYC).", "r²SCAN+rVV10 single point (20 atoms, 90 k-points): 20 s on 16 vCPUs (AMD EPYC).", "Together these used 14 vCPU-minutes."]}}